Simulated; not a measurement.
{"title": "A matched pair for the selective deposition of Mo: Mo(NMe₂)₄, with SiMe₂(NMe₂)₂ as the inhibitor, on TiN(100) and on Al₂O₃", "precursor": "Mo(NMe₂)₄ [tetrakis(dimethylamido)molybdenum]", "inhibitor": "SiMe₂(NMe₂)₂ [bis(dimethylamino)dimethylsilane]", "co-reactant": "H₂ [hydrogen]", "series": ["Selective deposition: each precursor, after SiMe₂(NMe₂)₂ [bis(dimethylamino)dimethylsilane], on two surfaces. The first is bare TiN(100), and the second is amorphous Al₂O₃ with 7.2 OH per nm²", "Selective deposition: Mo(NMe₂)₄ [tetrakis(dimethylamido)molybdenum], after each inhibitor, on two surfaces. The first is bare TiN(100), and the second is amorphous Al₂O₃ with 7.2 OH per nm²"], "method": "Plane-wave PAW DFT, on periodic slabs. Learned potentials quenched any glass and proposed the poses and paths, and r²SCAN+rVV10 refined the lowest, so it gives the structures, bond lengths and charges. The other functionals' energies are single points on those structures, with hybrids only where the slab has a gap. A lower pose or path may exist, and only a few sorts of first reaction were searched. On a layer those were up to three sorts at what is left of the surface, and one attack on the inhibitor.", "known_errors": "Such calculations failed our test of whether they predict a measured selectivity. A kinetic rule, which we fixed beforehand, turned their energies into a call of growth on one surface, on the other, or with no selectivity. It was right for 22 of 50 published cases (44%), where always saying “no selectivity” is right for 25. Of the 25 selective cases it got 6 and had 3 backwards, and it called 9 of the other 25 selective. Where all the functionals agreed it was right for 19 of 38. On 24 further cases it got 11, as does that same guess. This tests the slabs, the energies and that rule together, and says nothing of any one energy's accuracy. The simpler comparisons of rates that are given here weren't tested themselves, and neither they nor the methods' agreement should be read as a forecast of whether or where a film grows. Each surface is one small, ideal patch, which is taken to stay as it is. A rate is that of the most reactive site that was found, however scarce, so a face with few such sites can seem as reactive as one with many. Steps, grain boundaries, dirt, later reactions, the precursor's decomposition in the gas and the growth of nuclei are left out, so a ratio of first steps' rates isn't a film's selectivity. This method's transition states missed our check against measurements: r²SCAN+rVV10 put 18 of 19, mostly of small molecules on silicon and metals, lower against the gas than experiments do, and was off by 0.38 eV on average (76% of their mean size, or 3.7 decades in a rate at 250 °C), and rev-vdW-DF2 by 0.30 eV (59%). A second check judged r²SCAN+rVV10's mean errors by pass marks that we fixed beforehand. Its measurements are mostly of small molecules, and its desorptions mostly of weakly bound ones, near 200 K. The 55 free-energy barriers to desorption from metals were 22% off, mostly too high, which passes, but is no better than guessing one value for all (rev-vdW-DF2 was 30% off, mostly too low, and misses). Without Au and Ag r²SCAN+rVV10's error is 32%, which would miss. The 31 on bare oxides and graphite were 18% off, which passes (rev-vdW-DF2 was 29% off, and misses). The 20 prefactors of desorption were 1.5 decades off, mostly too high, which only just passes, but is no better than guessing one value for all. The 16 free-energy barriers to a first reaction on metals were 26% off, mostly too low, which misses (rev-vdW-DF2 was 26% off, mostly too low, and misses). The 14 free-energy barriers to a layer's decomposition on metals were 51% off, mostly too high, which misses, and is no better than guessing one value for all (rev-vdW-DF2 was 50% off, and misses). The worst was four times too high, in a perfect layer that left its fragments no free site, and 3 more layers gave no value. The 10 chances that a precursor reacts at a collision were 4.2 decades off, too high in 8, which misses, and is no better than guessing one value for all (rev-vdW-DF2 was 4.0 decades off, too high in 8, and misses). About half of those references are our estimates from the dose that saturates a face, whereas the calculation is for its best site. The 12 chances that H₂ or CH₄ reacts at a collision with a metal were 1.6 decades off, too high in 12, which passes (rev-vdW-DF2 was 1.0 decades off, too high in 10, and passes). The 43 full layers' densities were 27% off, which misses. On metals the outcome was right for 42 of 43 molecules that react on heating, and 18 of 27 that leave whole, which misses. Another 5 of its slowest cases hadn't ended. No rate was checked for a precursor of Mo, Ru or Hf, on a native oxide, or for any precursor on a layer. The Al₂O₃ slab isn't in its lowest form. The values here count from the slab as it was prepared, unless they say otherwise.", "definitions": "Energies are electronic ones, in eV, with no zero-point term. A binding energy, a top and a reaction energy count from the surface and the molecule apart, and are negative where they lie lower. A reaction's top is its highest saddle, or what stands in for one, and its products may lie higher still. Its barrier is that top above the whole molecule's bound state, as it's given. No barrier was searched between that state and the gas or a path's start, so the desorption barrier is taken as the binding's size. A reaction's values are those of the site where its path was followed, and its product may lie lower at another. A table of the fastest reaction's rates takes each method's own fastest at each temperature. But on a layer each reaction's way in from the gas was followed too, and gives the top where it's the harder step. A layer's loss counts from the intact layer, with any co-reactant apart. It's that of one of the better-held molecules, so a weaker one may go sooner, and the last ones later. A method that has no value for it is given r²SCAN+rVV10's in the fates. Those and the uptakes are a freshly dosed layer's, before any co-reactant. A star marks what is bound to the surface, and ·H a molecule or ligand that has taken up a hydrogen.", "rates": {"about": "Rates are by transition-state theory, from each named method's energies on r²SCAN+rVV10's structures, with a value for each temperature. The spread is the range of the methods' logarithms. rev-vdW-DF2 and optB88-vdW are close kin, so their agreement shows little. Gases are ideal, with their translation, rigid rotation, symmetry number and spin. Calculated vibrations are r²SCAN+rVV10's harmonic ones, of the whole molecule and of the surface's light atoms that it engages. A small imaginary one counts as real, and any under 50 cm⁻¹ is raised to that. Estimated vibrations come from a rule of ours, which turns a gas's rigid motions into soft vibrations and is fitted to calculated ones, so their prefactors are only typical ones. On 919 calculated states, most of them outside that fit, it misses the free energy's thermal part by 12% on average (about 13-fold in a rate at 280 °C), and by far more with bulky ligands, so it's shifted to match a like calculated state where there is one. For a bulky precursor that is bonded or reacting on an insulator's layer, that shift instead comes from fits of ours to how tightly its structure is held, made on about 4,000 calculated states. With each face left out in turn, they miss those states' thermal part by 5% on average (about threefold in a rate at 250 °C). They're less sure in the most crowded states, and at a top that is no saddle. On a conductor's layer the same fits are used, and are less sure, since they were made on insulators. They're corrected there by half of their mean miss on the clean face, for that precursor or else for others. Every site is taken to cover 0.2 nm², to match the calculated one, to ignore its neighbours and to trap each molecule that strikes it while it's empty. Desorption follows from that by detailed balance. “At once” marks a constant over kT/h, about 10¹³ s⁻¹, where this theory fails and no spread is given. A reaction's rate is how fast an unreacted site is converted for good, if that were its only reaction. A product can fall back until its by-product leaves, or until a further step uses it up, which is assumed to take a second. Only the time that a site spends unreacted is counted, so a rate can exceed that step's. A layer's group that leaves as a molecule counts as lost only once it's in the gas. An H atom that splits off an arriving molecule on a metal is assumed not to return. The rate includes the wait for a molecule, so it can't exceed the collisions, and methods that all reach that limit may still differ on the barrier. Tunnelling, other conformers and a weakly bound molecule's free gliding are left out, so the spread isn't the whole error. These are single steps on an ideal face, and not rates of growth.", "celsius": [150, 250, 350], "pressures_Pa": {"precursor": 10, "inhibitor": 100, "co-reactant": 100}}, "surfaces": {"TiN(100)": {"is": "bare TiN(100)", "work_function_eV": {"r²SCAN+rVV10": 2.79}}, "Al₂O₃": {"is": "amorphous Al₂O₃ with 7.2 OH per nm²", "note": "This is one patch of 1.1 nm² of one glass, whose sites differ from each other and from other patches'.", "slab's_band_edges_from_the_vacuum_eV": {"r²SCAN+rVV10": {"highest_filled": -6.72, "lowest_empty": -2.14}, "HSE06-D3(BJ)": {"highest_filled": -7.6, "lowest_empty": -1.92}}}}, "precursor_on_the_clean_surfaces": {"TiN(100)": {"doubts": ["Some of these results are doubtful; see the notes after them."], "whole_molecule": {"held_by": "1 bond between its Mo and the face's N and 3 bonds between its N and the face's Ti", "shortest_distances_Å": {"its Mo to the face's N": 2.13, "its N to the face's Ti": 2.14}, "its_most_stretched_bond": "Mo–N, by 17%", "bader_charge_of_the_bound_molecule_e": -0.8, "binding_energy_eV": {"r²SCAN+rVV10": -3.27, "rev-vdW-DF2": -2.51, "optB88-vdW": -2.83, "spread": "0.76 eV (23%)"}, "vibrations": "calculated", "desorption": {"log10_prefactor_per_second_at_250_C": 22.4, "log10_rate_constant_per_second": {"r²SCAN+rVV10": [-15.4, -8.1, -3.3], "rev-vdW-DF2": [-6.3, -0.8, 2.9], "optB88-vdW": [-10.1, -3.9, 0.3], "spread": [9.1, 7.3, 6.2]}}}, "fastest_reaction_by_r²SCAN+rVV10_at_250_C": {"equation": "Mo(NMe₂)₄ → C₈H₂₃MoN₄* + H*, by C–H scission, on the face's metal atoms", "doubts": ["Some of these results are doubtful; see the notes after them."], "sort": "scission of one of its C–H bonds on the face's metal atoms", "lengths_at_its_top_Å": {"C–H, parting": 1.37}, "bader_charge_of_the_gas's_atoms_at_its_end_e": -1.11, "reaction_energy_eV": {"r²SCAN+rVV10": -3.65, "rev-vdW-DF2": -3.09, "optB88-vdW": -3.36, "spread": "0.56 eV (15%)"}, "vibrations": "calculated", "log10_prefactor_per_second_at_250_C": 11.7, "notes_on_the_results": {"doubts": ["By r²SCAN+rVV10 at 250 °C its H could return within a second, so its rate holds only if that H is carried off.", "On its path the molecule comes near its periodic image, so the values include that contact."]}}, "other_reactions": [{"equation": "Mo(NMe₂)₄ → Mo(NMe₂)₃* + NMe₂*", "doubts": ["Some of these results are doubtful; see the notes after them."], "r²SCAN+rVV10": {"reaction_energy_eV": -3.15}, "notes_on_the_results": {"doubts": ["At 250 °C its product mostly falls back.", "One of its bonds parts where no saddle was located, so its saddle is that of another stage.", "On its path the molecule comes near its periodic image, so the values include that contact."]}}], "notes_on_the_results": {"doubts": ["The bound molecule comes within 2.9 Å of its periodic image, so its energy includes that contact."]}}, "Al₂O₃": {"cell": "1.11 nm², 111 atoms before the gas, 1×1 k-points and 540 eV", "doubts": ["Some of these results are doubtful; see the notes after them."], "whole_molecule": {"held_by": "1 bond between its N and the face's Al and 2 hydrogen bonds between its N and the face's H", "shortest_distances_Å": {"its N to the face's Al": 1.99, "its N to the face's H": 2.12}, "its_most_stretched_bond": "Mo–N, by 12%", "bader_charge_of_the_bound_molecule_e": 0.02, "binding_energy_eV": {"r²SCAN+rVV10": -1.5, "optB88-vdW": -1.55, "HSE06-D3(BJ)": -1.42, "ωB97M-V": -1.65}, "vibrations": "calculated", "desorption": {"log10_prefactor_per_second_at_250_C": 21.9, "log10_rate_constant_per_second": {"r²SCAN+rVV10": [6.1, 9.2, 11.2], "rev-vdW-DF2": [10.1, 12.4, "at once"], "optB88-vdW": [5.5, 8.7, 10.8], "HSE06-D3(BJ)": [7.1, 9.9, 11.8], "ωB97M-V": [4.3, 7.6, 9.9], "spread": [5.8, 4.8, null]}}}, "fastest_reaction_by_r²SCAN+rVV10_at_250_C": {"equation": "O–H* + Mo(NMe₂)₄ → O–Mo(NMe₂)₃* + HNMe₂", "doubts": ["Some of these results are doubtful; see the notes after them."], "sort": "exchange of its NMe₂ with the face's O–H", "lengths_at_its_top_Å": {"O–H, parting": 1.26, "H–N, forming": 1.21, "Mo–O, forming": 2.44}, "reaction_energy_with_the_by_product_in_the_gas_eV": {"r²SCAN+rVV10": -0.84, "optB88-vdW": -0.89, "HSE06-D3(BJ)": -0.81, "ωB97M-V": -0.85}, "the_same_with_the_product_settled_to_a_lower_form_which_the_rates_do_not_use_eV": {"r²SCAN+rVV10": -1.86, "rev-vdW-DF2": -1.27, "optB88-vdW": -1.61, "HSE06-D3(BJ)": -1.78, "ωB97M-V": -1.92, "spread": "0.65 eV (35%)"}, "desorption_barrier_of_the_by_product_eV": {"r²SCAN+rVV10": 0.77, "rev-vdW-DF2": 0.44, "optB88-vdW": 0.55, "HSE06-D3(BJ)": 0.57, "spread": "0.33 eV (43%)"}, "vibrations": "calculated", "log10_prefactor_per_second_at_250_C": 12.6, "notes_on_the_results": {"doubts": ["Another proposed path, which might be lower, came to nothing in DFT.", "The total spin changes on its way, and that crossing wasn't calculated."]}}, "other_reactions": [{"equation": "Mo(NMe₂)₄ → Mo(NMe₂)₃* + NMe₂*, with one of the face's OH pulled off it and onto the Mo in the product's settled form, so that the unit has no bond to the face", "doubts": ["Some of these results are doubtful; see the notes after them."], "r²SCAN+rVV10": {"reaction_energy_eV": -0.67}, "notes_on_the_results": {"doubts": ["At 250 °C its product mostly falls back.", "One of its bonds parts where no saddle was located, so its saddle is that of another stage.", "Its product is a neutral MoC₆H₁₉N₃O with no bond to the face, which could desorb. That wasn't calculated, so its rate isn't that of anything's staying, and leaves out any escape before that product falls back.", "On its path the molecule comes near its periodic image, so the values include that contact.", "Its reaction energy is that of a lower form of the product, to which no way was calculated."]}}], "notes_on_the_results": {"doubts": ["D3's coefficients for Mo switch near these structures, by a step of about 0.13 eV for each such atom, so HSE06-D3(BJ)'s values are less sure.", "The single point of the bound molecule has a force of 0.38 eV/Å, where the run that made its structure had 0.02."]}}}, "inhibitor_on_the_clean_surfaces": {"TiN(100)": {"whole_molecule": {"held_by": "2 bonds between its N and the face's Ti", "shortest_distances_Å": {"its N to the face's Ti": 2.5}, "its_most_stretched_bond": "Si–N, by 4%", "bader_charge_of_the_bound_molecule_e": -0.07, "binding_energy_eV": {"r²SCAN+rVV10": -1.43, "rev-vdW-DF2": -1.17, "optB88-vdW": -1.4, "spread": "0.26 eV (18%)"}, "vibrations": "calculated", "desorption": {"log10_prefactor_per_second_at_250_C": 20.5, "log10_rate_constant_per_second": {"r²SCAN+rVV10": [4.8, 7.8, 9.8], "rev-vdW-DF2": [7.9, 10.3, 11.9], "optB88-vdW": [5.2, 8.2, 10.1], "spread": [3.1, 2.5, 2.1]}}}, "fastest_reaction_by_r²SCAN+rVV10_at_250_C": {"equation": "SiMe₂(NMe₂)₂ → SiMe₂(NMe₂)* + NMe₂*", "doubts": ["Some of these results are doubtful; see the notes after them."], "sort": "scission of its Si–NMe₂ bond", "lengths_at_its_top_Å": {"Si–N, parting": 2.28}, "bader_charge_of_the_gas's_atoms_at_its_end_e": 0.17, "reaction_energy_eV": {"r²SCAN+rVV10": -1.52, "rev-vdW-DF2": -1.19, "optB88-vdW": -1.42, "spread": "0.33 eV (22%)"}, "vibrations": "calculated", "log10_prefactor_per_second_at_250_C": 11.1, "notes_on_the_results": {"doubts": ["Its reaction energy is that of a lower form of the product, to which no way was calculated."]}}, "other_reactions": [{"equation": "SiMe₂(NMe₂)₂ → C₆H₁₇N₂Si* + H*, by C–H scission, with the H going to the face's N", "r²SCAN+rVV10": {"reaction_energy_eV": -0.26}, "notes_on_the_results": {"doubts": ["At 250 °C its product mostly falls back."]}}, {"equation": "SiMe₂(NMe₂)₂ → C₆H₁₇N₂Si* + H*, by C–H scission, on the face's metal atoms", "r²SCAN+rVV10": {"reaction_energy_eV": -1.25}}]}, "Al₂O₃": {"cell": "1.11 nm², 111 atoms before the gas, 1×1 k-points and 540 eV", "whole_molecule": {"held_by": "1 bond between its N and the face's Al and 1 hydrogen bond between its N and the face's H", "shortest_distances_Å": {"its N to the face's Al": 2.14, "its N to the face's H": 1.72}, "its_most_stretched_bond": "Si–N, by 6%", "bader_charge_of_the_bound_molecule_e": 0.06, "binding_energy_eV": {"r²SCAN+rVV10": -1.41, "rev-vdW-DF2": -1.26, "optB88-vdW": -1.57, "HSE06-D3(BJ)": -1.4, "ωB97M-V": -1.52, "spread": "0.31 eV (22%)"}, "vibrations": "calculated", "desorption": {"log10_prefactor_per_second_at_250_C": 21.1, "log10_rate_constant_per_second": {"r²SCAN+rVV10": [6.0, 8.9, 10.8], "rev-vdW-DF2": [7.7, 10.3, 12.0], "optB88-vdW": [4.1, 7.4, 9.6], "HSE06-D3(BJ)": [6.1, 9.0, 10.9], "ωB97M-V": [4.6, 7.8, 9.9], "spread": [3.6, 2.9, 2.4]}}}, "fastest_reaction_by_r²SCAN+rVV10_at_250_C": {"equation": "O–H* + SiMe₂(NMe₂)₂ → O–SiMe₂(NMe₂)* + HNMe₂", "sort": "exchange of its NMe₂ with the face's O–H", "lengths_at_its_top_Å": {"O–H, parting": 1.28, "H–N, forming": 1.19, "Si–O, forming": 2.71}, "desorption_barrier_of_the_by_product_eV": {"r²SCAN+rVV10": 0.49, "rev-vdW-DF2": 0.39, "optB88-vdW": 0.53, "HSE06-D3(BJ)": 0.47, "ωB97M-V": 0.49, "spread": "0.14 eV (29%)"}, "vibrations": "calculated", "log10_prefactor_per_second_at_250_C": 11.7}, "other_reactions": [{"equation": "SiMe₂(NMe₂)₂ → SiMe₂(NMe₂)* + NMe₂*, with one of the face's OH pulled off it and onto the Si in the product's settled form, so that the unit has no bond to the face", "doubts": ["Some of these results are doubtful; see the notes after them."], "r²SCAN+rVV10": {"reaction_energy_eV": -1.44}, "notes_on_the_results": {"doubts": ["One of its bonds parts where no saddle was located, so its saddle is that of another stage.", "Its product is a neutral SiC₄H₁₃NO with no bond to the face, which could desorb. That wasn't calculated, so its rate isn't that of anything's staying, and leaves out any escape before that product falls back.", "Its reaction energy is that of a lower form of the product, to which no way was calculated."]}}]}}, "inhibitor_layers": {"TiN(100)": {"form": "a layer of SiC₄H₁₂N and C₂H₆N from SiMe₂(NMe₂)₂, held by Si–N and N–Ti bonds (SiMe₂(NMe₂)₂ → SiC₄H₁₂N* + C₂H₆N*)", "molecules_in_the_cell": 2, "molecules_per_nm2": 1.1, "height_Å": 4.0, "bonds_to_the_face_of_its_largest_fragment": {"Si–N": {"for_each_molecule": 1.0, "mean_Å": 1.73}, "N–Ti": {"for_each_molecule": 1.0, "mean_Å": 2.36}}, "share_of_the_face_hidden_from_above": 0.72, "widest_opening_from_above_Å": 2.9, "widest_opening_with_one_missing_Å": 9.0, "energy_of_adding_the_first_eV": {"r²SCAN+rVV10": -1.53, "rev-vdW-DF2": -1.19, "optB88-vdW": -1.41, "spread": "0.34 eV (22%)"}, "loss_by_heat": {"equation": "C₄H₁₂NSi* → CH₃* + C₃H₉NSi*", "doubts": ["Only the scission of one of each molecule's Si–C bonds was searched. Its other bonds may part far sooner.", "Some of these results are doubtful; see the notes after them."], "reaction_energy_eV": {"r²SCAN+rVV10": 1.44, "rev-vdW-DF2": 1.49, "optB88-vdW": 1.44, "spread": "0.05 eV (3%)"}, "vibrations": "calculated and estimated", "log10_rate_of_crossing_its_top_per_molecule_per_second": {"r²SCAN+rVV10": [-7.1, -3.3, -0.7], "rev-vdW-DF2": [-7.4, -3.5, -0.9], "optB88-vdW": [-7.6, -3.6, -1.0], "spread": [0.5, 0.3, 0.3]}, "notes_on_the_results": {"doubts": ["By r²SCAN+rVV10 at 250 °C its product mostly falls back, so its rate of crossing is an upper limit on its decomposing by this path.", "In C₄H₁₂NSi* → CH₃* + C₃H₉NSi* nothing was followed to the gas. Its products lie where the path ended, which may be far above their lowest places. So the molecule may decompose nearly as fast as it crosses that top."]}}, "loss_by_H₂": {"equation": "C₄H₁₂NSi* + H₂ → C₄H₁₃NSi + H*", "reaction_energy_with_the_by_product_in_the_gas_eV": {"r²SCAN+rVV10": 2.09, "rev-vdW-DF2": 1.86, "optB88-vdW": 2.05, "spread": "0.23 eV (11%)"}, "vibrations": "calculated", "log10_rate_per_molecule_per_second": {"r²SCAN+rVV10": [-24.6, -19.1, -15.4], "rev-vdW-DF2": [-23.7, -18.4, -14.8], "optB88-vdW": [-23.7, -18.4, -14.8], "spread": [0.9, 0.7, 0.6]}, "notes_on_the_results": {"doubts": ["Bonds other than its own changed too, and the energies include that."]}}}, "Al₂O₃": {"form": "a layer of SiC₄H₁₂N from SiMe₂(NMe₂)₂, held by Si–O bonds, in place of some of the face's H (SiMe₂(NMe₂)₂ + H* → SiC₄H₁₂N* + C₂H₇N)", "molecules_in_the_cell": 2, "molecules_per_nm2": 1.8, "height_Å": 3.6, "bonds_to_the_face": {"Si–O": {"for_each_molecule": 1.0, "mean_Å": 1.65}}, "hydrogen_bonds": {"the face's O–H to its N": {"for_each_molecule": 1.0, "mean_Å": 2.12}}, "share_of_the_face_hidden_from_above": 0.73, "widest_opening_from_above_Å": 3.0, "widest_opening_with_one_missing_Å": 7.0, "face's_protons_left_in_the_cell": {"O–H": 6}, "energy_of_adding_the_first_eV": {"r²SCAN+rVV10": -1.49, "rev-vdW-DF2": -1.36, "optB88-vdW": -1.55, "HSE06-D3(BJ)": -1.55, "ωB97M-V": -1.46, "spread": "0.19 eV (13%)"}, "loss_by_heat": {"equation": "C₄H₁₂NOSi* + H* → C₄H₁₃NOSi", "doubts": ["Some of these results are doubtful; see the notes after them."], "note": "In r²SCAN+rVV10 its top is crossed far faster than this, and the rate is set by the escape of what leaves.", "reaction_energy_with_the_by_product_adsorbed_eV": {"r²SCAN+rVV10": 0.38, "rev-vdW-DF2": 0.32, "optB88-vdW": 0.3, "HSE06-D3(BJ)": 0.41, "ωB97M-V": 0.39, "spread": "0.11 eV (29%)"}, "reaction_energy_with_the_by_product_in_the_gas_eV": {"r²SCAN+rVV10": 1.76, "rev-vdW-DF2": 1.56, "optB88-vdW": 1.81, "HSE06-D3(BJ)": 1.86, "ωB97M-V": 1.78, "spread": "0.30 eV (17%)"}, "vibrations": "calculated", "log10_rate_per_molecule_per_second": {"r²SCAN+rVV10": [-0.3, 3.5, 6.0], "rev-vdW-DF2": [2.1, 5.4, 7.7], "optB88-vdW": [-0.9, 3.0, 5.6], "HSE06-D3(BJ)": [-1.5, 2.5, 5.2], "ωB97M-V": [-0.5, 3.3, 5.9], "spread": [3.6, 2.9, 2.5]}, "notes_on_the_results": {"doubts": ["The layer is crowded, in that its weakest molecule gains 0.3 eV less than a lone one in r²SCAN+rVV10. Any one molecule's loss can relieve that, so a fast loss may only thin the layer."]}}, "loss_by_H₂": {"equation": "C₄H₁₂NOSi* + H₂ → C₄H₁₃NOSi + H*", "doubts": ["Where a top has no imaginary vibration, its softest one is taken as the reaction's.", "Some of these results are doubtful; see the notes after them."], "reaction_energy_with_the_by_product_in_the_gas_eV": {"r²SCAN+rVV10": 2.37, "rev-vdW-DF2": 2.23, "optB88-vdW": 2.53, "HSE06-D3(BJ)": 2.31, "ωB97M-V": 2.36, "spread": "0.30 eV (13%)"}, "vibrations": "calculated", "log10_rate_per_molecule_per_second": {"r²SCAN+rVV10": [-19.6, -15.1, -12.2], "rev-vdW-DF2": [-19.4, -15.1, -12.1], "optB88-vdW": [-20.8, -15.6, -12.5], "HSE06-D3(BJ)": [-18.8, -14.5, -11.6], "ωB97M-V": [-19.1, -14.6, -11.7], "spread": [2.0, 1.1, 0.9]}, "notes_on_the_results": {"doubts": ["Its top has no imaginary vibration among the atoms that were moved, so it's very flat, or needs more of the face to move.", "The layer is crowded, in that its weakest molecule gains 0.3 eV less than a lone one in r²SCAN+rVV10. Any one molecule's loss can relieve that, so a fast loss may only thin the layer."]}}}}, "precursor_on_a_full_layer": {"TiN(100)": {"note": "These take the layer as given, though r²SCAN+rVV10 doesn't show it to stay at 350 °C.", "not_searched": ["The clean face's reaction Mo(NMe₂)₄ → Mo(NMe₂)₃* + NMe₂* wasn't searched here."], "whole_molecule": {"held_by": "no bond or hydrogen bond, going by distances", "shortest_distances_Å": {"its H to the face's Ti": 2.99}, "height_of_its_Mo_above_the_undisturbed_layer's_highest_heavy_atom_Å": 3.0, "bader_charge_of_the_bound_molecule_e": -0.01, "binding_energy_eV": {"r²SCAN+rVV10": -0.77, "optB88-vdW": -0.92}, "vibrations": "estimated", "desorption": {"log10_prefactor_per_second_at_250_C": 18.6, "log10_rate_constant_per_second": {"r²SCAN+rVV10": [10.8, 12.3, "at once"], "rev-vdW-DF2": [12.7, "at once", "at once"], "optB88-vdW": [9.0, 10.9, 12.1], "spread": [3.7, null, null]}}}, "fastest_reaction_by_r²SCAN+rVV10_at_250_C": {"equation": "Mo(NMe₂)₄ → C₈H₂₃MoN₄* + H*, by C–H scission, on the face's metal atoms", "doubts": ["Some of these results are doubtful; see the notes after them."], "sort": "scission of one of its C–H bonds on the face's metal atoms", "lengths_at_its_top_Å": {"C–H, parting": 1.79}, "reaction_energy_eV": {"r²SCAN+rVV10": -0.12, "rev-vdW-DF2": 0.22, "optB88-vdW": -0.14, "spread": "0.36 eV (300%)"}, "vibrations": "estimated", "log10_prefactor_per_second_at_250_C": 12.8, "notes_on_the_results": {"doubts": ["By r²SCAN+rVV10 at 250 °C its H could return within a second, so its rate holds only if that H is carried off.", "Other bonds changed too, or an inhibitor was pushed up, and the energies include that."]}}}, "Al₂O₃": {"note": "These take the layer as given, though r²SCAN+rVV10 doesn't show it to stay at 250 or 350 °C.", "cell": "1.11 nm², with 145 atoms in the slab and its layer, 1×1 k-points and a cutoff of 540 eV", "doubts": ["Some of these results are doubtful; see the notes after them."], "not_searched": ["The clean face's reaction Mo(NMe₂)₄ → Mo(NMe₂)₃* + NMe₂*, with one of the face's OH pulled off it and onto the Mo in the product's settled form, so that the unit has no bond to the face wasn't searched here."], "whole_molecule": {"held_by": "no bond or hydrogen bond, going by distances", "shortest_distances_Å": {"its H to an inhibitor's H": 2.25}, "height_of_its_Mo_above_the_undisturbed_layer's_highest_heavy_atom_Å": 3.2, "bader_charge_of_the_bound_molecule_e": 0.01, "binding_energy_eV": {"rev-vdW-DF2": -0.56, "optB88-vdW": -0.84, "HSE06-D3(BJ)": -0.68}, "vibrations": "estimated", "desorption": {"log10_rate_constant_per_second": {"r²SCAN+rVV10": [12.7, "at once", "at once"], "rev-vdW-DF2": ["at once", "at once", "at once"], "optB88-vdW": [9.9, 11.6, 12.7], "HSE06-D3(BJ)": [11.9, "at once", "at once"]}}}, "other_reactions": [{"equation": "O–[C₄H₁₂NSi]* + Mo(NMe₂)₄ → O–Mo(NMe₂)₃* + [C₄H₁₂NSi]NMe₂, where the inhibitor's group is in square brackets", "doubts": ["Some of these results are doubtful; see the notes after them."], "r²SCAN+rVV10": {"reaction_energy_with_the_by_product_in_the_gas_eV": 0.91}, "notes_on_the_results": {"doubts": ["Its saddle wasn't followed down to the reactants and the products.", "Other bonds changed too, or an inhibitor was pushed up, and the energies include that.", "The single point of the reaction's top lies 0.08 eV below the run that made its structure, so the two are probably in different electronic states."]}}], "notes_on_the_results": {"doubts": ["D3's coefficients for Mo switch near these structures, by a step of about 0.12 eV for each such atom, so HSE06-D3(BJ)'s values are less sure."]}}}, "precursor_on_a_layer_with_one_molecule_missing": {"TiN(100)": {"note": "These take the layer as given, though r²SCAN+rVV10 doesn't show it to stay at 350 °C.", "not_searched": ["The clean face's reaction Mo(NMe₂)₄ → Mo(NMe₂)₃* + NMe₂* wasn't searched here."], "whole_molecule": {"held_by": "bonding of its N to the face's Ti and bonding of its Mo to the face's N", "shortest_distances_Å": {"its N to the face's Ti": 2.14}, "height_of_its_Mo_above_the_undisturbed_layer's_highest_heavy_atom_Å": -0.7, "bader_charge_of_the_bound_molecule_e": -0.72, "binding_energy_eV": {"r²SCAN+rVV10": -3.21, "rev-vdW-DF2": -2.56, "optB88-vdW": -2.91, "spread": "0.65 eV (20%)"}, "vibrations": "estimated", "desorption": {"log10_prefactor_per_second_at_250_C": 23.5, "log10_rate_constant_per_second": {"r²SCAN+rVV10": [-13.2, -6.2, -1.4], "rev-vdW-DF2": [-5.4, 0.1, 3.8], "optB88-vdW": [-9.6, -3.3, 1.0], "spread": [7.8, 6.3, 5.2]}}}, "fastest_reaction_by_r²SCAN+rVV10_at_250_C": {"equation": "Mo(NMe₂)₄ → C₈H₂₃MoN₄* + H*, by C–H scission, on the face's metal atoms", "sort": "scission of one of its C–H bonds on the face's metal atoms", "lengths_at_its_top_Å": {"C–H, parting": 1.63}, "reaction_energy_eV": {"r²SCAN+rVV10": -2.79, "rev-vdW-DF2": -2.18, "optB88-vdW": -2.53, "spread": "0.61 eV (22%)"}, "vibrations": "estimated", "log10_prefactor_per_second_at_250_C": 12.7}}}, "comparison": {"about": "These are calculated steps on ideal slabs, and no forecast of whether or where a film grows, even where the methods agree. A rule that we built on such steps called 22 of 50 published cases of selective deposition rightly (44%), where always saying “no selectivity” gets 25. What follows comes from the same states as the rates above. The precursor's uptake is how often an empty site gains it for at least a second. Where the bound molecule stays that long, every collision is assumed to count, less any that a calculated saddle before that state turns back. Otherwise it's the collisions times the chance of its likeliest reaction that leaves its central atom there. It has a range where a product can fall back or carry that atom off, or where the whole molecule, if it ignored its neighbours, would fill most sites but leaves within a second, as the further step that uses that state up takes a second or no time. Where r²SCAN+rVV10 has a by-product leave within that second, its calculated exit is the further step, and gives no range. By our own criterion the inhibitor stays where a lone molecule takes the layer's form within 100 s at 100 Pa, and then can't return to the gas within a second. A form that loses an H to a metal, or an acidic one to a bare metallic nitride's N or a metal's adsorbed O (whose hop to the metal is assumed), stays instead unless it's over 0.2 eV uphill in free energy, with that H adsorbed or gone as H₂ at 0.1 Pa, and always where we lack the H's energy. The layer is then taken to be complete, unless heat removes one of its molecules, or takes one over the top of a scission on a metal (other than a β hydrogen's), within a second, which may only thin it, and the precursor then has no rate. Nor has it where a form that wouldn't last crosses such a top, or loses one of two fragments other than H, sooner than it returns to the gas. Otherwise, where no form stays the surface is taken to be clean, though a few molecules may still break there, and where only another form does, whose layer wasn't calculated, the precursor has no rate. A layer is full by our own cut-off on what a further molecule gains, and a missing molecule's site is as it was before the inhibitor came. Further bonds, cross-links and reactions of a molecule's leftover ligands are left out, and only a few sorts of loss were searched. A form that has given off a by-product is assumed not to return, though on a hydroxylated oxide it might, by taking a neighbouring OH's proton.", "the_inhibitor's_fate": {"TiN(100)": {"note": "These leave out a possible way of decomposing, which wasn't searched.", "r²SCAN+rVV10": ["stays", "stays", "doesn't stay"], "rev-vdW-DF2": ["reacts too slowly to stay", "doesn't stay", "doesn't stay"], "optB88-vdW": ["stays", "stays", "doesn't stay"]}, "Al₂O₃": {"r²SCAN+rVV10": ["stays", "thins or decomposes", "thins or decomposes"], "rev-vdW-DF2": ["thins or decomposes", "thins or decomposes", "thins or decomposes"], "optB88-vdW": ["stays", "thins or decomposes", "thins or decomposes"], "HSE06-D3(BJ)": ["stays", "thins or decomposes", "thins or decomposes"], "ωB97M-V": ["stays", "thins or decomposes", "thins or decomposes"]}}, "log10_of_the_precursor's_uptake_on_TiN(100)_over_that_on_Al₂O₃": {"without the inhibitor": {"r²SCAN+rVV10": [0.0, 0.0, 0.3], "rev-vdW-DF2": [0.0, 0.6, 1.9], "optB88-vdW": [0.0, 0.0, 0.1], "spread": [0.0, 0.6, 1.8]}}, "at_250_C": {"the inhibitor": "By r²SCAN+rVV10, on TiN(100) the inhibitor stays, and on Al₂O₃ it thins or decomposes. On TiN(100) the layer may decompose far sooner than calculated, by a scission that wasn't searched. On TiN(100) each of its molecules keeps a reactive group on its Si, whose further reactions are left out. On Al₂O₃ heat removes a better-held molecule of the layer in about 10^-3 s (C₄H₁₂NOSi* + H* → C₄H₁₃NOSi, +1.8 eV). What that leaves can differ from the calculated gap. By rev-vdW-DF2, on TiN(100) it doesn't stay.", "without the inhibitor": "By r²SCAN+rVV10, on TiN(100) the precursor binds by 3.3 eV and stays, and is assumed to be taken up at every collision, which is an upper limit, as any barrier on its way in is left out. On Al₂O₃ the precursor is taken up by reacting (O–H* + Mo(NMe₂)₄ → O–Mo(NMe₂)₃* + HNMe₂), at about 10^4 s⁻¹. Its calculated uptake is within tenfold on the two by all 3 methods. It's over 1 s⁻¹ on both by all 3 methods."}}, "run_times": {"about": "Measured hours of all the calculations that this pair draws on, most of which other records share. A card is a GPU.", "programs": ["dft", "dft", "PET-MAD-S 1.6.0", "dft-python", "simple-dftd3 1.7"], "r²SCAN+rVV10": {"core_hours": 2019.34}, "rev-vdW-DF2": {"core_hours": 194.59}, "optB88-vdW": {"core_hours": 182.91}, "HSE06-D3(BJ)": {"core_hours": 68.71, "card_hours": 0.25}, "ωB97M-V": {"core_hours": 10.51, "card_hours": 0.34}, "searches, and other runs": {"core_hours": 917.61, "card_hours": 0.34}}}